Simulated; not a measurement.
{"formula": "MgB2", "space_group": "P6/mmm", "property": "the phonon spectrum, its stability, and the vibrational entropy and zero-point energy", "method": {"name": "harmonic phonons, starting from the crystal as relaxed in r²SCAN", "program": "dft", "settings": {"functional": "r2SCAN"}, "run_in": "r²SCAN", "by_quantity": ["standard entropy: r²SCAN, harmonic, at 298 K", "heat capacity: r²SCAN, harmonic, at constant volume, at 298 K", "highest phonon at Γ without LO–TO splitting: r²SCAN, harmonic"], "in_general": "Force constants come from frozen waves, after relaxing the crystal again if the functional is another, and the LO–TO splitting from Born charges. Anharmonicity is left out, so a structure that heat keeps stable can have imaginary modes. Soft modes depend strongly on the cell, and therefore on the functional. Nine in ten simple crystals' entropies lie within 6% of measured ones (76 tests; CRC Handbook; Robie and Hemingway, 1995). The DFT code gives the forces and Born charges. Our own scripts find the force constants and frequencies at the calculated wavevectors. phonopy interpolates between them, and the scripts sum over its modes."}, "notes": ["Harmonic phonons with r²SCAN, by frozen waves at 12 distinct wavevectors, interpolated by phonopy from a superlattice that is at least 12 Å across. The electrons are smeared by 0.15 eV, which weakens any anomaly that comes from the Fermi surface.", "Dispersion: every mode's frequency in cm⁻¹ along three lines from Γ, in the reciprocal axes of the conventional cell, up to the wave that doubles the primitive cell. A point with * is interpolated."], "structure": {"cell": {"a": 3.068, "c": 3.514}, "sites": [["Mg", "1a", 0, 0, 0], ["B", "2d", "1/3", "2/3", 0.5]], "relaxed_in": "r²SCAN", "starting_structure": "a measured one from the Crystallography Open Database"}, "values": {"has_no_imaginary_phonon_by_r²SCAN": true, "lowest_optical_phonon_at_Γ_(negative_if_imaginary)_by_r²SCAN_in_cm⁻¹": 342, "highest_phonon_at_Γ_without_the_LO_shift_by_r²SCAN_in_cm⁻¹": 709, "lowest_phonon_among_the_waves_that_double_the_cell_(negative_if_imaginary)_by_r²SCAN_in_cm⁻¹": 232, "most_imaginary_phonon_(negative_or_0_if_there_is_none)_by_r²SCAN_in_cm⁻¹": 0, "top_of_the_phonon_spectrum_by_r²SCAN_in_cm⁻¹": 817, "mean_phonon_frequency_by_r²SCAN_in_cm⁻¹": 486, "ratio_of_the_lowest_phonon_gap's_upper_edge_to_its_lower_(1_if_there_is_no_gap)_by_r²SCAN": 1, "zero-point_energy_by_r²SCAN_in_meV_per_atom": 90.3, "vibrational_entropy_at_298_K_by_r²SCAN_in_J/(K·mol_of_atoms)": 11.4, "harmonic_heat_capacity_at_298_K_by_r²SCAN_in_J/(K·mol_of_atoms)": 16.1}, "notes_on_the_results": {"notes": ["Stability: no mode is imaginary at the wavevectors that were calculated, and the interpolation finds none between them, though it can miss a weak instability to a uniform strain.", "At Γ the optical modes are at 342 (×2), 403, 547 (×2) and 709 cm⁻¹. The whole spectrum's top is 817 cm⁻¹.", "On the zone's boundary, where a wave doubles the cell, the lowest mode at each point is 232 cm⁻¹ at A, 260 cm⁻¹ at M and 264 cm⁻¹ at L. The softest has 100% of its kinetic energy on Mg, and moves the atoms mostly perpendicular to c. Mg moves furthest.", "The spectrum has no gap wider than 6 cm⁻¹.", "The mean frequency is 486 cm⁻¹. By element it is 282 for Mg and 588 for B. At 298 K the root-mean-square displacement along one axis, averaged over all directions, is 0.070 Å for Mg and 0.064 Å for B.", "The zero-point energy is 90.3 meV per atom, and the vibrational free energy, with it, is 78 meV per atom at 298 K, 19 at 600 K and −110 at 1000 K. At 298 K the entropy is 11.4 and the heat capacity at constant volume 16.1 J/(K·mol of atoms), which is 64% of 3R. These leave out anharmonicity, thermal expansion and the electrons' part.", "Along (ζ, 0, 0), ζ = 0: 0 (×3), 342 (×2), 403, 547 (×2), 709; ζ = 1/8*: 90, 133, 187, 365, 391, 398, 601, 605, 706; ζ = 1/4: 171, 210, 283, 382, 411, 521, 676, 698, 709; ζ = 3/8*: 242, 248, 326, 381, 453, 593, 652, 730, 778; ζ = 1/2: 260, 266, 338, 434, 478, 501, 721, 728, 776.", "Along (ζ, ζ, 0), ζ = 0: as above; ζ = 1/6*: 194, 231, 297, 377, 460, 539, 662, 723, 746; ζ = 1/4: 260, 271, 320, 398, 567, 585, 656, 769, 799; ζ = 1/3*: 271, 303 (×2), 477 (×2), 699, 731 (×2), 781; ζ = 1/2: 260, 266, 338, 434, 478, 501, 721, 728, 776.", "Along (0, 0, ζ), ζ = 0: as above; ζ = 1/8*: 61 (×2), 117, 334 (×2), 408, 547 (×2), 704; ζ = 1/4: 122 (×2), 215, 312 (×2), 414, 537 (×2), 687; ζ = 3/8*: 181 (×2), 278 (×2), 289, 408, 514 (×2), 660; ζ = 1/2: 232 (×2), 235 (×2), 323, 397, 499 (×2), 646."]}, "run_times": {"this_calculation": ["r²SCAN single point (3 atoms, 6,400 k-points): 2 s on 4 vCPUs (Intel Xeon).", "r²SCAN single point, 26 runs: from 7 s (3 atoms, 6,400 k-points) to 83 s (12 atoms, 1,600 k-points) on 16 vCPUs, summing to 12 min.", "phonopy, phonon spectrum and thermal properties from given force constants (3 atoms): 3 s on 4 vCPUs (Intel Xeon).", "phonopy, phonon dispersion from given force constants (3 atoms): 3 s on 4 vCPUs (Intel Xeon).", "Together these used 3.2 vCPU-hours."]}}